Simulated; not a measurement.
{"series": "CCHCHO* + O* → CCHCO* + OH*, on the clean faces of conductors", "what_changes": "the face", "about": "These values are gathered from the members' own records, and the series may have further members that aren't given here. A pair of members is compared in the methods that have both. The methods disagree on it if two put it in opposite orders, each by more than any stated margin, and it's otherwise too close to tell if one is within that margin. Signs are counted likewise. A percentage is null where the mean size is within the margin. Agreement between methods doesn't show that they're right.", "quantities": [{"quantity": "the reaction's energy, in eV", "methods_and_checks": ["Plane-wave PAW DFT. rev-vdW-DF2 made the structures and vibrations, from starts that learned potentials proposed, and r²SCAN+rVV10, optB88-vdW and RPBE are single points on those structures. optB88-vdW is close kin to rev-vdW-DF2, so their agreement shows little, and RPBE has no dispersion, so it binds large fragments too weakly. A star marks what is adsorbed. Each fragment is alone in its cell on a clean face, where a film that grows is crowded and rough. Energies are electronic, with no zero-point energy unless they say so. Against 9 binding energies of H, O and small molecules on Ru, Rh and Ir, derived from measurements, the mean absolute error was 0.33 eV (29% of the mean size) in rev-vdW-DF2, 0.49 (43%) in r²SCAN+rVV10, 0.33 (29%) in optB88-vdW and 0.29 (25%) in RPBE. In rev-vdW-DF2, all of them were too strong. RPBE's error is mostly that of NH₃ and two alkanes, which it binds too weakly or not at all. In rev-vdW-DF2, 7 differences between them of over 0.2 eV (0.61 on average) were 25% off, and 100% had the right sign. So rev-vdW-DF2 missed our pass mark (0.2 eV and 25%, with differences under 50% off and 85% right in sign). Trends between faces are barely tested. No measured case had a halogen, a precursor or a large ligand, or was on Mo or a compound."], "members": [{"member": "Co(0001)", "rev-vdW-DF2": 0.31, "r²SCAN+rVV10": 0.21, "optB88-vdW": 0.43, "RPBE": 0.47}, {"member": "Cu(111)", "rev-vdW-DF2": 0.25, "r²SCAN+rVV10": 0.32, "optB88-vdW": 0.29, "RPBE": 0.06}, {"member": "Ir(111)", "rev-vdW-DF2": 0.18, "r²SCAN+rVV10": 0.23, "optB88-vdW": 0.22, "RPBE": 0.04}, {"member": "Pt(111)", "rev-vdW-DF2": -0.32, "r²SCAN+rVV10": -0.26, "optB88-vdW": -0.29, "RPBE": -0.49}, {"member": "Ru(0001)", "rev-vdW-DF2": 0.54, "r²SCAN+rVV10": 0.56, "optB88-vdW": 0.65, "RPBE": 0.64}], "agreement": {"margin": 0.05, "all methods but RPBE": {"on_each_member's_sign": {"agree": 5, "disagree": 0}, "on_each_pair's_order": {"agree": 8, "disagree": 1, "too_close_to_tell": 1}}, "all methods": {"on_each_member's_sign": {"agree": 4, "disagree": 0, "too_close_to_tell": 1}, "on_each_pair's_order": {"agree": 7, "disagree": 1, "too_close_to_tell": 2}}, "r²SCAN+rVV10 against rev-vdW-DF2": {"on_each_member's_sign": {"agree": 5, "disagree": 0}, "on_each_pair's_order": {"agree": 8, "disagree": 1, "too_close_to_tell": 1}, "mean_difference": 0.02, "mean_absolute_difference_as_percent_of_the_mean_size": 18.8, "mean_absolute_difference_in_changes_between_members_as_percent_of_their_mean_size": 20.5}, "optB88-vdW against rev-vdW-DF2": {"on_each_member's_sign": {"agree": 5, "disagree": 0}, "on_each_pair's_order": {"agree": 10, "disagree": 0}, "mean_difference": 0.068, "mean_absolute_difference_as_percent_of_the_mean_size": 21.2, "mean_absolute_difference_in_changes_between_members_as_percent_of_their_mean_size": 13.5}, "RPBE against rev-vdW-DF2": {"on_each_member's_sign": {"agree": 4, "disagree": 0, "too_close_to_tell": 1}, "on_each_pair's_order": {"agree": 9, "disagree": 0, "too_close_to_tell": 1}, "mean_difference": -0.048, "mean_absolute_difference_as_percent_of_the_mean_size": 47.5, "mean_absolute_difference_in_changes_between_members_as_percent_of_their_mean_size": 52.4}}}, {"quantity": "the barrier, as the rise from the reactants to the highest of them, the top and the products, in eV", "methods_and_checks": ["Plane-wave PAW DFT. rev-vdW-DF2 made the structures and vibrations, from starts that learned potentials proposed, and r²SCAN+rVV10, optB88-vdW and RPBE are single points on those structures. optB88-vdW is close kin to rev-vdW-DF2, so their agreement shows little, and RPBE has no dispersion, so it binds large fragments too weakly. A star marks what is adsorbed. Each fragment is alone in its cell on a clean face, where a film that grows is crowded and rough. Energies are electronic, with no zero-point energy unless they say so. Against 15 barriers of small molecules on Ru, Rh, Ir and NiAl, derived from measurements (three are those of functionals that match molecular beams, one of them RPBE), the mean absolute error was 0.41 eV (46% of the mean size) in rev-vdW-DF2, 0.50 (55%) in r²SCAN+rVV10, 0.35 (39%) in optB88-vdW and 0.16 (18%) in RPBE. On average rev-vdW-DF2 put the 7 from the gas 0.56 eV (77%) too low, the 5 splittings on the surface 0.29 eV (31%) too low and the 3 recombinations 0.28 eV (22%) too high. In rev-vdW-DF2, 29 differences between them of over 0.2 eV (0.87 on average) were 58% off, and 86% had the right sign. So rev-vdW-DF2 missed our pass mark (0.2 eV and 25%, with differences under 50% off and 85% right in sign). RPBE met it. Trends between faces are barely tested. No measured case had a halogen, a precursor or a large ligand, or was on Mo or a silicide."], "members": [{"member": "Co(0001)", "rev-vdW-DF2": 1.35, "r²SCAN+rVV10": 1.2, "optB88-vdW": 1.52, "RPBE": 1.57}, {"member": "Cu(111)", "rev-vdW-DF2": 1.18, "r²SCAN+rVV10": 1.35, "optB88-vdW": 1.22, "RPBE": 1.05}, {"member": "Ir(111)", "r²SCAN+rVV10": 2.11, "optB88-vdW": 1.93, "RPBE": 1.72}, {"member": "Pt(111)", "rev-vdW-DF2": 1.37, "r²SCAN+rVV10": 1.55, "optB88-vdW": 1.43, "RPBE": 1.29}, {"member": "Ru(0001)", "rev-vdW-DF2": 1.65, "r²SCAN+rVV10": 1.72, "optB88-vdW": 1.82, "RPBE": 1.8}]}]}